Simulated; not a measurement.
{"formula": "CdGaSbS", "space_group": "R3m", "property": "point defect", "of": {"defect": "Ga vacancy"}, "method": {"name": "HSE06 supercell at one k-point, with the atoms held where r²SCAN+rVV10 left them after a search in PBEsol, and corrected for its size", "program": "VASP 6.6.1, with our DFT code for the band gap and the permittivities, and pydefect 0.10.1 for the correction", "known_error": "This sort of defect wasn't checked systematically, but donors' levels deeper than 0.1 eV were 0.3 eV from measured ones on average, and anion vacancies' 0.5 eV."}, "notes": ["Charges from +1 to −3 were calculated, in a supercell of 48 atoms whose images lie 11.2 Å apart. There, at one mean-value k-point, away from Γ, VASP relaxed 21 defect structures with PBEsol, and then, with r²SCAN+rVV10, the best at each charge that the defect held. A relaxation stops, often at its first step in the second functional, once it is predicted to gain under 4 meV more in the first or 8 meV in the second, and that gain is counted. One that runs out of steps may have up to 50 meV left. The size correction (after Kumagai and Oba) uses a static permittivity of 11.7 to 12.4 by axis.", "A shallow level's depth isn't the hybrid's own, since the model takes its mass and permittivity from the study in r²SCAN.", "The remaining notes are on the crystal's structure and ground state.", "Without spin–orbit coupling, a narrow gap in r²SCAN+rVV10 of a compound of Sb, Te, Hg or Tl can be too wide as well as too narrow.", "With spin–orbit coupling a gap in r²SCAN+rVV10 is usually too narrow, so it needn't be nearer the real one than the gap without."], "caution": "Some of these results are doubtful; see the notes after them.", "values": {"host_band_gap_eV": 0.91, "stable_charges": [0, -1, -2], "further_charges_may_be_stable": true, "transition_levels": [{"charges": "0/-1", "above_valence_band_eV": 0.03, "below_conduction_band_eV": 0.88, "kind": "shallow acceptor"}, {"charges": "-1/-2", "above_valence_band_eV": 0.72, "below_conduction_band_eV": 0.19}]}, "structure": {"cell": {"a": 4.239, "c": 20.65}, "sites": [["Cd", "3a", 0, 0, 0], ["Ga", "3a", 0, 0, 0.489], ["Sb", "3a", 0, 0, 0.8655], ["S", "3a", 0, 0, 0.3762]], "relaxed_in": "r²SCAN+rVV10", "starting_structure": "a calculated one, made by putting other elements into a structure from the Materials Project or the Crystallography Open Database and relaxing it with the learned potential PET-OMat"}, "ground_state": {"method": "r²SCAN+rVV10", "program": "our DFT code", "energy_above_hull_meV_per_atom": 14, "magnetic_order": "none"}, "repeats": [{"of": "the study of a defect in HSE06", "report": ["Our DFT code repeated one HSE06 run for each charge that counts, on the structure that was picked from VASP's runs, with its own PAW files. Counting from the valence-band top, it has (0/−1) shallow, about 0.029 eV from the valence-band top by a hydrogen-like model (shallow, about 0.029 eV from the valence-band top by a hydrogen-like model); (−1/−2) at 0.73 eV (0.72 eV). VASP's values are in brackets. Any hydrogen-like estimate comes from our DFT code's own mass. The gap, the step from the supercell's k-point to the true valence-band top and the permittivity weren't repeated. Our DFT code's orbitals weren't examined, so VASP's runs decide which states count. A shallow level is a hydrogen-like estimate, and the search for a deeper state wasn't repeated.", "VASP finds no donor level, and the states that our DFT code repeated give none."], "run_times": {"this_calculation": ["Our DFT code, HSE06 single point, 6 runs (1 k-point): from 37 s (48 atoms) to 3.0 min (47 atoms, spin-polarised, charged cell) on 16 vCPUs, summing to 11 min.", "pydefect, finite-size charge corrections, 4 runs: 2 to 3 s each on 4 vCPUs (AMD EPYC), summing to 9 s.", "Our DFT code, r²SCAN+rVV10 single point with band energies (4 atoms, 196 k-points, bands at 26 k-points): 11 s on 4 vCPUs (Intel Xeon).", "Together these used 2.9 vCPU-hours."]}}], "notes_on_the_results": {"notes": ["VASP then ran HSE06 on five of the defect's structures and on the perfect cell, with the atoms held. Those are the states that were stable in r²SCAN or might become so, and the hybrid hasn't tested any other charge. The valence-band top is the perfect cell's highest level, moved by r²SCAN's step from its k-point to the true top, and the gap of 0.9 eV is HSE06's by our DFT code. These values leave out spin–orbit coupling, which narrows the ground state's gap by 0.20 eV.", "As the Fermi level rises through the gap, the defect's charge goes from 0 to −1, then −2. (0/−1) is shallow: no deeper state of its hole was found, and a hydrogen-like model with a calculated band mass of 0.32 free-electron masses binds it by roughly 0.029 eV. (−1/−2) lies 0.72 eV above the valence-band top and 0.19 eV below the conduction-band bottom. No positive state was found to be stable in the gap (though the crossing (+1/−1) lies only 0.03 eV inside the valence band).", "Counting from the valence-band top, the study from r²SCAN+rVV10's energies, in the same gap, has (0/−1) shallow, about 0.029 eV from the valence-band top by a hydrogen-like model; (−1/−2) at 0.67 eV.", "At a charge of −2, with one unpaired electron and 39% of the atoms' spin on one Sb, its nearest S (at first 2.33 Å away) moves about 0.05 Å inwards, and its 3 nearest Sb (at first 2.60 Å away) move about 0.45 Å inwards. At a charge of −1, its nearest S (at first 2.33 Å away) moves about 0.05 Å inwards, and its 3 nearest Sb (at first 2.60 Å away) move about 0.45 Å inwards.", "At a charge of −1 or above, the vacancy's holes can bond the anions around it in many ways. So further starting structures brought those anions together, or moved one towards the empty site. The most promising new structures, if any, were also relaxed in r²SCAN+rVV10, and count where it finds them clearly lower. A still lower one isn't ruled out. That near the conduction-band bottom, and at so high a charge, (−1/−2) may not lie in the gap at all, given the error of the correction for the cell's size.", "The closed shell at a charge of −3 didn't come out stable, but may be, since in r²SCAN the size correction and the valence-band top's move to HSE06's come to over two thirds of its level's height."]}, "run_times": {"this_property": ["Our DFT code, r²SCAN single point, 2 runs (4 atoms): 6 s (108 k-points) and 8 s (392 k-points) on 4 vCPUs (AMD EPYC).", "Our DFT code, r²SCAN single point with band energies, 4 runs (4 atoms): from 5 s (196 k-points, bands at 4 k-points) to 13 s (242 k-points, bands at 150 k-points) on 4 vCPUs (AMD EPYC), summing to 32 s.", "Our DFT code, HSE06 single point with band energies (4 atoms, 196 k-points, bands at 1 k-point): 36 s on 16 vCPUs (AMD EPYC).", "Our DFT code, r²SCAN DFPT Γ-point phonons, permittivity and Born charges with their ground state (4 atoms, 392 k-points, further k-points of its own for the field's response): 1.7 min on 4 vCPUs (AMD EPYC).", "pydefect, finite-size charge corrections, 26 runs: 1 to 3 s each on 4 vCPUs, summing to 51 s.", "Its runs, timed or not, include those on the perfect crystal, and the semilocal search for the defect's structures."]}}